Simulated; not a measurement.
{"material": "Li2ZnSi", "space_group": "P6_3/mmc (194)", "method": "Plane-wave PAW DFT in our DFT code, on a perfect, fully ordered crystal, which may really be disordered, or stable only at another pressure or temperature. The main method, r²SCAN, relaxed it at 0 K within its space group, and searched its primitive cell for a lower electronic or magnetic state. Its Fermi surface is in r²SCAN, PBEsol, LAK (the meta-GGA of Lebeda, Aschebrock and Kümmel) and HSE06, all from that structure and any moments, with no further search. Spin–orbit coupling is left out unless it's named. The interpolated bands were cut into sheets at a row of energies, for a thermal mean at 295 K, and Chambers's formula was summed over the electrons' semiclassical orbits on them, without magnetic breakdown. Except in any section on phonons, the scattering isn't calculated. Every state is assumed to have either the same mean free path λ or the same relaxation time, whose size then cancels from the weak-field Hall coefficient.", "definitions": "The Hall tensor R is that of E = (R B) × J, and is negative for electrons. Its mean is a third of its trace. The Hall density is 1/|eR|, from that mean, and counts the carriers only for a single round pocket. ρλ is the resistivity times an equal path, and its mean is that of the mean conductivity. The Hall mobility is the size of the mean R over the mean resistivity, so in an anisotropic metal it mixes directions. It's left out where the anisotropy is extreme, or puts it above the mobility for every choice of axes. The ballistic conductance is per area of the named plane. x lies along a, y in the plane of a and b, and z at right angles to both.", "tests": "Our tests, as shares of a Hall tensor's largest component (or of 0.5e-10 m³/C, if that is more), for assumed scattering: in the main method, finer meshes and sheets moved about 4,000 metals' tensors at 0 K by a median 0.3%, about one in 100 by over 10%, and the worst by 56%. Our own sum over the triangles stands in for the orbits where the usual sheets failed, where ρλ differs over tenfold between directions, or where the tensors at 0 and 295 K lie very far apart. In PBEsol, VASP with BoltzTraP2 repeated 131 cells of up to 8 atoms within a median 2.5% for equal paths and 5% for equal times, though a tenth were over about 20% off, and the worst 73%. The finer settings moved the mean transverse magnetoresistance at 100 T nm by a median 0.3% of itself and up to 20%, where it's over 0.001%. HSE06's k-mesh is twice as coarse as the others', and neither it nor the phonons' meshes were tested.", "lab_check": "Our Hall coefficients missed their lab check, which was fixed beforehand for equal paths. In 15 nonmagnetic compounds at room temperature, two of them silicides and none an aluminide, the main method's differed from the measured ones by a median 59%, with one sign wrong, and 5 of 14 elements' signs were wrong too. For equal times the compounds' differed by 57%, with no sign wrong. With the phonons' own scattering they differed by 39%, with no sign wrong, in the 14 that gave a value. Most of the measurements are of films or were read off figures, and three doubtful ones were left out. Other studies of three of our worst misses, which we looked for only afterwards, differ from those used by up to tenfold and lie nearer to ours, so these figures may overstate our errors up to twofold.", "doubts": ["Some of these results are doubtful; see the notes after them."], "with_the_phonons'_scattering": "Its phonons weren't calculated, so its stability is unchecked too.", "Hall_coefficient_at_295_K_for_assumed_scattering_1e-10_m3_C": {"r²SCAN": {"equal_mean_free_paths": {"field along a": -20.8, "field along c": 21.8, "mean": -6.58}, "equal_relaxation_times": {"field along a": -24.5, "field along c": 14.0, "mean": -11.7}}, "PBEsol": {"equal_mean_free_paths": {"field along a": -17.1, "field along c": 16.5, "mean": -5.93}, "equal_relaxation_times": {"field along a": -18.9, "field along c": 13.9, "mean": -8.0}}, "LAK": {"equal_mean_free_paths": {"field along a": -24.7, "field along c": 29.2, "mean": -6.71}, "equal_relaxation_times": {"field along a": -30.4, "field along c": 13.6, "mean": -15.7}}, "HSE06": {"equal_mean_free_paths": {"field along a": -23.6, "field along c": 27.6, "mean": -6.53}, "equal_relaxation_times": {"field along a": -30.6, "field along c": 10.1, "mean": -17.0}}}, "its_mean_for_equal_paths": {"sign": "All 4 methods with a value have it negative, though they share that assumption.", "range_across_methods_1e-10_m3_C": 0.78, "as_percent_of_their_mean_size": 12.0}, "from_that_mean": {"r²SCAN": {"sign": "as of electrons", "Hall_density_1e22_per_cm3": 0.948, "Hall_density_per_atom": 0.148, "Hall_mobility_for_each_nm_of_path_cm2_V_s": 1.5}, "PBEsol": {"sign": "as of electrons", "Hall_density_1e22_per_cm3": 1.05, "Hall_density_per_atom": 0.164, "Hall_mobility_for_each_nm_of_path_cm2_V_s": 1.53}, "LAK": {"sign": "as of electrons", "Hall_density_1e22_per_cm3": 0.93, "Hall_density_per_atom": 0.145, "Hall_mobility_for_each_nm_of_path_cm2_V_s": 1.35}, "HSE06": {"sign": "as of electrons", "Hall_density_1e22_per_cm3": 0.956, "Hall_density_per_atom": 0.149, "Hall_mobility_for_each_nm_of_path_cm2_V_s": 1.34}}, "by_band_in_r²SCAN_for_equal_paths": {"about": "The bands near the Fermi level, upwards in energy, but for those with next to no part. Two that a screw axis sticks together on a face of the zone count as one.", "bands": [{"percent_of_the_conductivity": 18.0, "part_of_the_mean_Hall_coefficient_1e-10_m3_C": 5.21}, {"percent_of_the_conductivity": 42.4, "part_of_the_mean_Hall_coefficient_1e-10_m3_C": 6.24}, {"percent_of_the_conductivity": 39.6, "part_of_the_mean_Hall_coefficient_1e-10_m3_C": -18.0}]}, "magnetoresistance": {"about": "The rise of the resistivity in a field, in % and to no finer than 0.001, for equal paths. It depends only on the field times the path. A mean is over fields and currents along x, y and z. These values have no lab check.", "transverse_mean": {"r²SCAN": {"100 T nm": 2.4, "1000 T nm": 54.0}, "PBEsol": {"100 T nm": 2.1, "1000 T nm": 47.0}, "LAK": {"100 T nm": 2.6, "1000 T nm": 61.0}, "HSE06": {"100 T nm": 2.6, "1000 T nm": 60.0}}, "longitudinal_mean": {"r²SCAN": {"100 T nm": 0.22, "1000 T nm": 3.3}, "PBEsol": {"100 T nm": 0.2, "1000 T nm": 3.3}, "LAK": {"100 T nm": 0.21, "1000 T nm": 3.2}, "HSE06": {"100 T nm": 0.22, "1000 T nm": 3.3}}, "in_r²SCAN_at_100_T_nm": {"field along x": {"current along x": 0.14, "current along y": 0.22, "current along z": 0.32}, "field along y": {"current along x": 0.22, "current along y": 0.13, "current along z": 0.32}, "field along z": {"current along x": 6.7, "current along y": 6.7, "current along z": 0.38}}}, "Fermi_surface": {"r²SCAN": {"rho_lambda_1e-16_ohm_m2": {"along a": 32.6, "along c": 140.0, "mean": 43.8}, "mean_speed_1e5_m_s": 7.77, "ballistic_conductance_1e15_S_m2": {"(0001)": 0.072, "(10-10)": 0.204, "(11-20)": 0.204, "(10-11)": 0.191}}, "PBEsol": {"rho_lambda_1e-16_ohm_m2": {"along a": 28.8, "along c": 122.0, "mean": 38.6}, "mean_speed_1e5_m_s": 7.99, "ballistic_conductance_1e15_S_m2": {"(0001)": 0.0821, "(10-10)": 0.231, "(11-20)": 0.231, "(10-11)": 0.216}}, "LAK": {"rho_lambda_1e-16_ohm_m2": {"along a": 37.1, "along c": 154.0, "mean": 49.7}, "mean_speed_1e5_m_s": 7.24, "ballistic_conductance_1e15_S_m2": {"(0001)": 0.065, "(10-10)": 0.18, "(11-20)": 0.179, "(10-11)": 0.168}}, "HSE06": {"rho_lambda_1e-16_ohm_m2": {"along a": 36.3, "along c": 152.0, "mean": 48.6}, "mean_speed_1e5_m_s": 7.8, "ballistic_conductance_1e15_S_m2": {"(0001)": 0.0668, "(10-10)": 0.183, "(11-20)": 0.183, "(10-11)": 0.172}}}, "at_0_K": {"Hall_coefficient_1e-10_m3_C": {"r²SCAN": {"equal_mean_free_paths": {"field along a": -20.8, "field along c": 21.6, "mean": -6.62}, "equal_relaxation_times": {"field along a": -24.5, "field along c": 13.8, "mean": -11.7}}, "LAK": {"equal_mean_free_paths": {"field along a": -24.6, "field along c": 29.0, "mean": -6.76}, "equal_relaxation_times": {"field along a": -30.4, "field along c": 13.2, "mean": -15.8}}, "HSE06": {"equal_mean_free_paths": {"field along a": -23.6, "field along c": 27.4, "mean": -6.57}, "equal_relaxation_times": {"field along a": -30.5, "field along c": 10.1, "mean": -17.0}}}, "largest_change_of_a_component_with_finer_meshes_and_sheets_in_r²SCAN": {"equal_mean_free_paths": {"1e-10_m3_C": 0.026, "percent_of_the_largest_component": 0.1}, "equal_relaxation_times": {"1e-10_m3_C": 0.028, "percent_of_the_largest_component": 0.1}}}, "copper_calculated_likewise": {"Hall_coefficient_at_295_K_1e-10_m3_C": {"with_the_phonons'_scattering": {"r²SCAN": -0.399, "PBEsol": -0.389, "RPBE": -0.477}, "equal_mean_free_paths": {"r²SCAN": -0.357, "PBEsol": -0.358, "LAK": -0.35, "HSE06": -0.375}, "equal_relaxation_times": {"r²SCAN": -0.452, "PBEsol": -0.453, "LAK": -0.444, "HSE06": -0.472}}, "transverse_magnetoresistance_at_100_T_nm_percent": {"r²SCAN": 0.027, "PBEsol": 0.027, "LAK": 0.027, "HSE06": 0.028}}, "structure_in_r²SCAN": {"conventional_cell": {"lengths_A": [4.1873, 4.1873, 8.2276], "angles_deg": [90.0, 90.0, 120.0]}, "primitive_vectors_A": [[4.1873, 0.0, 0.0], [-2.0936, 3.6263, 0.0], [0.0, 0.0, 8.2276]], "fractional_sites": [["Li", 0.3333, 0.6667, 0.5842], ["Li", 0.6667, 0.3333, 0.0842], ["Li", 0.6667, 0.3333, 0.4158], ["Li", 0.3333, 0.6667, 0.9158], ["Zn", 0.0, 0.0, 0.25], ["Zn", 0.0, 0.0, 0.75], ["Si", 0.3333, 0.6667, 0.25], ["Si", 0.6667, 0.3333, 0.75]]}, "notes_on_the_results": {"doubts": ["In r²SCAN its bands' parts of the mean Hall coefficient for equal paths nearly cancel, so unequal scattering could change even its sign.", "In r²SCAN its ρλ differs 4.3-fold between directions, so a polycrystal's Hall coefficient can lie far from this mean."]}, "run_times": ["r²SCAN relaxation of the crystal, with a search for lower electronic states, in our DFT code (8 atoms): 22 s on 32 vCPUs (AMD EPYC).", "r²SCAN Fermi sheets at 295 K, with their orbits in a magnetic field, in our DFT code (8 atoms): 780 s on 16 vCPUs (Intel Xeon).", "r²SCAN Fermi sheets at 0 K, with their orbits in a magnetic field, in our DFT code, 2 runs (8 atoms): 17 to 35 s each on 16 vCPUs (AMD EPYC, Intel Xeon).", "PBEsol Fermi sheets at 295 K, with their orbits in a magnetic field, in our DFT code (8 atoms): 153 s on 16 vCPUs (AMD EPYC).", "LAK Fermi sheets at 295 K, with their orbits in a magnetic field, in our DFT code (8 atoms): 106 s on 16 vCPUs (AMD EPYC).", "LAK Fermi sheets at 0 K, with their orbits in a magnetic field, in our DFT code (8 atoms): 30 s on 16 vCPUs (Intel Xeon).", "HSE06 Fermi sheets at 295 K, with their orbits in a magnetic field, in our DFT code (8 atoms): 129 s on 16 vCPUs (AMD EPYC 9755).", "HSE06 Fermi sheets at 0 K, with their orbits in a magnetic field, in our DFT code (8 atoms): 18 s on 16 vCPUs (AMD EPYC)."]}